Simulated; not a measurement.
{"formula": "AgCuSn2Se4", "space_group": "Fmm2", "property": "Bader charges", "method": {"name": "r²SCAN+rVV10, with Bader's analysis of the density", "program": "our DFT code", "known_error": "In our tests on over 100 crystals, our DFT code's and VASP's mean charges of an element differed by 0.01 e in the median, and by about 0.3 e at most, in perchlorates, where our DFT code's match a calculation with all the electrons."}, "notes": ["Sites are numbered by element in the order of the structure's list, and are given only where an element's atoms differ by 0.05 e or more.", "A Bader charge is not an oxidation state: in a salt it's usually smaller, and in an alloy it also counts how the atoms share the space.", "Our own script averages the atoms' charges, and gives any maximum of the density on a bond between two like atoms of a non-metal or metalloid to those atoms.", "Electrons between the atoms, as in an electride, count as an atom's unless the density has a maximum there.", "The values leave out spin–orbit coupling."], "values": {"mean_charges_e": {"Ag": 0.34, "Cu": 0.44, "Sn": 1.03, "Se": -0.71}, "charges_of_unlike_sites_e": {"Se1": -0.75, "Se2": -0.68}, "mean_basin_volumes_Å3": {"Ag": 22.7, "Cu": 15.4, "Sn": 23.1, "Se": 29.4}}, "structure": {"cell": {"a": 8.249, "b": 10.029, "c": 9.761}, "sites": [["Ag", "4a", 0, 0, 0], ["Cu", "4a", 0, 0, 0.505], ["Sn", "8b", 0.25, 0.25, 0.2424], ["Se", "8c", 0, 0.231, 0.4175], ["Se", "8d", 0.2346, 0, 0.6508]], "relaxed_in": "r²SCAN+rVV10", "starting_structure": "a calculated one from the Alexandria database"}, "ground_state": {"method": "r²SCAN+rVV10", "program": "our DFT code", "energy_above_hull_meV_per_atom": 103, "magnetic_order": "none"}, "run_times": {"this_property": ["Our DFT code, r²SCAN+rVV10 single point with Bader charges (8 atoms, 432 k-points): 58 s on 4 vCPUs (AMD EPYC)."]}}